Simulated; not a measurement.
{"formula": "ZnMnGe2O6", "space_group": "C2/c", "property": "effective masses", "method": {"name": "r²SCAN+U without spin–orbit coupling or phonons, as the bare bands' conductivity masses, averaged over each edge's carriers at 300 K", "program": "The DFT code and BoltzTraP2 26.3.1"}, "notes": ["A carrier's mass is the harmonic mean over directions.", "The distance to the next band is the least at one k-point, among the states within 0.1 eV of the edge.", "The moments are held in their order, which a real crystal may have lost at 300 K. Another order, even of nearly the same energy, can halve or double a heavy mass.", "Values are capped at 50 mₑ. A heavier mass is only rough, and the interpolation's noise can make it far too light.", "These masses can depend strongly on the U, and with the same U two codes differed by a quarter in one of our tests. Real carriers in such a crystal may hop as small polarons, which are left out.", "The remaining notes are on the crystal's structure and ground state.", "In our tests on oxides of divalent Mn or Ni, the gap in r²SCAN with a U was mostly too narrow, by up to 1.8 eV.", "r²SCAN+U can choose the wrong magnetic order, or give one to a crystal that really has none."], "caution": "Some of these results are doubtful; see the notes after them.", "structure": {"cell": {"a": 10.026, "b": 9.486, "c": 5.496, "beta": 109.52}, "sites": [["Zn", "4e", 0, 0.2334, 0.25], ["Mn", "4e", 0, 0.8974, 0.25], ["Ge", "8f", 0.1943, 0.4143, 0.7291], ["O", "8f", 0.1166, 0.2552, 0.6026], ["O", "8f", 0.1202, 0.0834, 0.1521], ["O", "8f", 0.136, 0.4526, 0.992]], "relaxed_in": "r²SCAN+U (U = 1.7 eV on Mn)", "starting_structure": "a calculated one from the Materials Project"}, "values": {"electron_mass_mₑ": 0.35, "electron_masses_by_direction_mₑ": {"at 12° from the normal to the ab plane": 0.32, "across that direction": 0.38}, "electron_density_of_states_mass_mₑ": 0.35, "effective_density_of_conduction_states_at_300_K_per_cm3": 5.2e+18, "distance_to_the_next_conduction_band_of_its_spin_eV": 1.79, "hole_mass_mₑ": 11, "hole_masses_by_direction_mₑ": {"along c": 4.2, "along b": "over 50", "normal to the bc plane": "over 50"}, "hole_density_of_states_mass_mₑ": 10, "effective_density_of_valence_states_at_300_K_per_cm3": 8e+20, "distance_to_the_next_valence_band_of_its_spin_eV": 0.12}, "ground_state": {"method": "r²SCAN+U", "program": "dft", "energy_above_hull_meV_per_atom": 21, "magnetic_order": "antiferromagnetic"}, "notes_on_the_results": {"notes": ["Holes: 4.15 mₑ along c, 63 along b and 210 normal to the bc plane, with a harmonic mean of 11.5. Their density-of-states mass, with all bands and valleys, is 10.1 mₑ. At the edge's own wavevector, the next band of its spin lies 0.47 eV lower. Among the states within 0.1 eV of the edge, that vertical distance falls to about 0.12 eV.", "The magnetic cell is twice as large as the crystal's primitive cell. That folds the bands, so the next band can be the same one, brought from another wavevector."], "on_the_method": {"known_error": "We have no test on magnets or on bands as narrow as its holes', whose masses depend strongly on the functional and the U, and whose real carriers often hop as small polarons."}}, "run_times": {"this_property": ["r²SCAN+U single point with band energies, 6 runs (40 atoms, 84 k-points, spin-polarised): from 52 s (bands at 38 k-points) to 4.8 min (bands at 320 k-points) on 16 vCPUs (AMD EPYC), summing to 13 min.", "BoltzTraP2, band interpolation and Boltzmann transport (40 atoms, 10 bands, 341 irreducible k-points): 16 s on 4 vCPUs (AMD EPYC).", "Together these used 3.6 vCPU-hours."]}}